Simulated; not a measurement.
{"formula": "Mo2C", "space_group": "Pbcn", "property": "relaxed structure and ground state", "method": {"name": "r²SCAN-L", "program": "VASP 6.6.1", "in_general": "The crystal is relaxed with density functional theory in VASP, a plane-wave PAW code, using r²SCAN-L, a meta-GGA functional that takes the density's Laplacian in place of the orbitals' kinetic energy, with spin. DFT starts from a learned potential's guess (PET-MAD or PET-OMat) where that lies near the starting structure, and from the starting structure too where the guess goes far. A few collinear magnetic orders are tried wherever a moment survives, and the relaxation keeps the starting symmetry unless such an order lowers it. All this is at 0 K, for perfectly ordered crystals, without zero-point energy, spin–orbit coupling, a Hubbard U or long-range dispersion forces. VASP gives the energies, forces and stresses, and our own optimiser moves the atoms and the cell, with the stress corrected for the finite cutoff. With moments it converges badly in VASP at these settings. In our tests on 16 small magnets a tenth of its runs failed, and only four crystals had a result after four or more hours on 16 CPUs. Four elements that it doesn't take here converged in it to energies that seem too low by over 0.1 eV per atom, and a compound could do the same.", "caveats": ["In our tests this functional took one or more elements, which it isn't run on, to energies that seem too low by over 0.1 eV per atom. A compound could do the same."]}, "values": {"volume_Å3_per_atom": 12.52, "density_g_per_cm3": 9.01, "formation_energy_eV_per_atom": -0.119, "band_gap_eV": 0.0, "magnetic_order": "none"}, "structure": {"cell": {"a": 4.74, "b": 6.071, "c": 5.222}, "sites": [["Mo", "8d", 0.2447, 0.1219, 0.0797], ["C", "4c", 0, 0.3776, 0.25]], "relaxed_in": "r²SCAN-L", "starting_structure": "a calculated one from the Materials Project", "before_relaxation": {"space_group": "Pbcn", "cell": {"a": 4.729, "b": 6.053, "c": 5.21}, "sites": [["Mo", "8d", 0.2455, 0.122, 0.0795], ["C", "4c", 0, 0.3775, 0.25]]}}, "notes_on_the_results": {"notes": ["Relaxed Mo₂C: space group Pbcn, 12 atoms in the primitive cell, 12.52 Å³ per atom, 9.01 g/cm³", "Neighbours: Mo has 3 C (1 at 2.10, 1 at 2.11 and 1 at 2.13 Å) and 12 Mo at 2.88 to 3.04 Å. C has 6 Mo (2 at 2.10, 2 at 2.11 and 2 at 2.13 Å) [CMo₆ octahedron].", "Formation energy: −0.119 eV per atom, from bcc Mo (space group Im-3m) and graphite (space group P6_3/mmc).", "Magnetism: no moments. No lower state came from starting with parallel spins.", "Band gap (r²SCAN-L): none, so it is a metal. The density of states at the Fermi level, averaged over about 0.1 eV, is 0.55 per eV per atom."]}, "run_times": {"this_calculation": ["VASP, r²SCAN-L single point, 2 runs (12 atoms, light settings): 4.6 min (160 k-points) and 5.0 min (36 k-points, spin-polarised) on 4 vCPUs (AMD EPYC).", "VASP, r²SCAN-L single point, 2 runs (12 atoms): 1.7 min (300 k-points) and 3.1 min (160 k-points, spin-polarised, light settings) on 16 vCPUs.", "The learned potential PET-OMat, finite-difference Hessian to precondition DFT's relaxation, 2 runs (12 atoms): 10 to 11 s each on 4 vCPUs.", "VASP, r²SCAN-L relaxation, 2 runs (12 atoms): 6.3 min (150 k-points, 4 steps) and 8.1 min (300 k-points, 3 steps) on 16 vCPUs (AMD EPYC).", "VASP, r²SCAN-L single point with band energies (12 atoms, 300 k-points, bands at 148 k-points): 7.2 min on 16 vCPUs (AMD EPYC).", "Together these used 7.7 vCPU-hours."]}}